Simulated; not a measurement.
{"material": "amorphous Hf₄₈Ba₄₀Ti₁₂ oxide", "nominal_atomic_percent": {"Ba": 15.38, "Hf": 18.46, "O": 61.54, "Ti": 4.62}, "how_its_cells_were_made": "The learned potential PET-MAD-S 1.6 cooled 6 melts of about 100 atoms (starting temperature 4400 to 4500 K) at 97 to 99 K/ps, with its pressure corrected to DFT's, to 45% of their starting temperature, and then to 300 K in a few ps. VASP, in r²SCAN+rVV10 without spin, then relaxed each glass's atoms and volume at 0 K. Springs kept the hot anions from pairing. So fast a quench leaves more disorder than a real glass has, and the composition may really crystallise or unmix.", "cell": "Number 5 of 6. One cell's values scatter about the glass's.", "atoms_in_the_cell": {"Ba": 15, "Hf": 18, "O": 61, "Ti": 5}, "structure": {"method": "A learned potential's quench, last relaxed in r²SCAN+rVV10 by our DFT code.", "cubic_cell_side_angstrom": 11.593, "positions_angstrom": {"Ba": [[5.39, 0.62, 0.0], [6.46, 0.1, 7.75], [3.91, 5.65, 8.78], [0.21, 1.66, 3.52], [1.23, 5.27, 1.21], [7.68, 6.66, 5.53], [0.95, 5.54, 5.76], [1.77, 0.57, 0.58], [6.83, 2.28, 3.89], [5.61, 6.72, 1.55], [2.71, 8.26, 2.71], [3.26, 1.91, 6.0], [4.58, 8.57, 6.5], [1.06, 8.59, 9.95], [0.91, 10.24, 5.86]], "Hf": [[4.56, 5.33, 4.68], [9.05, 9.02, 7.59], [7.92, 9.56, 10.97], [10.77, 5.81, 9.09], [6.61, 4.06, 11.36], [10.33, 11.34, 9.57], [0.77, 2.51, 8.39], [9.95, 4.41, 3.11], [8.95, 1.16, 1.11], [9.12, 10.64, 4.74], [9.31, 6.55, 0.46], [6.84, 3.62, 7.29], [9.73, 2.35, 6.35], [7.52, 6.54, 9.13], [9.24, 3.06, 9.56], [7.1, 9.96, 2.44], [10.38, 7.99, 3.75], [3.83, 3.21, 2.3]], "O": [[10.76, 9.82, 8.25], [10.01, 8.8, 5.7], [3.63, 7.86, 0.19], [10.19, 8.06, 1.68], [7.17, 8.22, 8.02], [0.21, 4.27, 3.52], [7.73, 5.39, 0.98], [5.31, 4.08, 1.3], [7.24, 3.04, 9.46], [9.28, 3.45, 4.81], [10.82, 0.25, 1.46], [10.27, 1.52, 8.37], [10.69, 10.05, 3.4], [8.05, 10.33, 6.38], [10.4, 5.13, 1.28], [2.05, 2.95, 1.56], [5.12, 0.28, 5.09], [5.96, 9.78, 10.54], [3.18, 10.49, 10.56], [0.64, 7.58, 4.08], [11.05, 6.7, 10.8], [9.02, 3.84, 7.68], [3.43, 5.43, 2.93], [8.15, 8.97, 3.82], [10.27, 0.57, 5.43], [6.52, 5.55, 7.73], [8.12, 0.02, 3.25], [5.06, 2.89, 7.71], [10.0, 10.07, 11.25], [8.51, 7.73, 10.49], [7.67, 1.91, 6.47], [7.66, 11.11, 0.77], [3.99, 8.13, 9.01], [3.37, 9.71, 4.62], [11.22, 3.83, 9.52], [7.47, 8.52, 1.13], [6.1, 5.85, 10.41], [5.5, 6.99, 4.25], [4.08, 0.66, 8.69], [1.42, 0.77, 7.51], [0.84, 6.37, 8.3], [5.14, 10.14, 2.5], [4.22, 3.31, 4.23], [2.42, 9.96, 7.87], [2.5, 3.51, 8.09], [9.43, 6.91, 7.99], [0.09, 3.08, 6.56], [9.5, 6.22, 3.9], [8.43, 10.52, 9.16], [9.51, 2.57, 2.33], [0.96, 9.62, 1.11], [7.37, 2.32, 0.57], [2.42, 0.46, 3.95], [6.33, 4.39, 5.42], [4.7, 3.13, 10.5], [4.45, 1.29, 2.25], [3.51, 6.03, 6.15], [8.88, 5.08, 10.16], [0.68, 11.26, 9.94], [9.61, 1.41, 10.81], [2.14, 1.81, 9.9]], "Ti": [[4.07, 11.24, 3.79], [10.88, 9.95, 1.41], [3.77, 2.46, 9.13], [4.26, 8.99, 10.52], [2.35, 11.4, 8.88]]}}, "density": {"method": "The volume that VASP's r²SCAN+rVV10 gave after the learned potential's quench.", "known_error": "It was 4% from the measured density (root mean square) in 45 oxide glasses and dense films.", "g_per_cm3": 6.92}, "thermal_conductivity": {"method": "Calculated by the harmonic theory of Allen and Feldman, in r²SCAN+rVV10 without spin, by our plane-wave PAW DFT code. That relaxed the cell's atoms again at its volume, to 0.003 eV/Å, and found its force constants by perturbation theory, at 500 eV and Γ. They were interpolated to 4×4×4 wavevectors, with the long-ranged forces of the Born charges. A mode's diffusivity sums its couplings to the others by the heat flux, and we gave that sum's delta function a Gaussian's standard deviation of 0.9 meV, which is four spacings of the lower half of the modes. The modes have Bose–Einstein statistics, and the structure is frozen at every temperature. Anharmonicity, the long free paths of sound waves, any electrons' heat and a film's interfaces are left out.", "known_error": "It usually reads low, and it failed its check on films. For about 55 bulk oxide glasses at room temperature, it gave a median 0.8 of the measured value, and 0.65 to 1.1 for eight in ten. About a quarter of those were measured as diffusivities, which we multiplied by our own heat capacities. For 19 oxide and nitride films the median was 0.8 too, but that range was 0.5 to 1.6, and it predicted the changes between one laboratory's films no better than assuming none. In–Zn and In–Ga–Zn oxides read 0.45 to 0.75, and no oxide of Hf or Zr could be checked. Other temperatures are nearly unchecked, and the cold values can be much lower still, as Si₃N₄'s was at 100 K.", "cautions": ["Some of these results are doubtful; see the notes after them."], "at_300_k_w_per_m_k": 0.593, "along_x_y_and_z_at_300_k_w_per_m_k": [0.577, 0.635, 0.568], "by_temperature_w_per_m_k": {"100 K": 0.336, "150 K": 0.433, "200 K": 0.505, "250 K": 0.557, "300 K": 0.593, "400 K": 0.639, "500 K": 0.664, "600 K": 0.679}, "notes_on_the_results": {"cautions": ["In this cell, some interpolated modes away from Γ are imaginary, and are left out."]}}, "dielectric_response": {"method": "Perturbation theory in r²SCAN+rVV10 by our DFT code, on a shifted 2×2×2 mesh, with the ions' part from the harmonic modes at Γ. One soft mode can dominate that part in a cell.", "known_error": "These weren't themselves checked against measurements. In 356 oxide cells both constants were a median 2% above those of a method in VASP, whose static constant erred by about 25% against measured oxides. That one was 1.6 to 1.8 times too high for five of nine films with much La or Zr, and only 0.4 to 0.6 of the four highest measured constants, those of Nb₂O₅, SrTa₂O₆, LaLuO₃ and a bismuth borate.", "electronic_dielectric_constant": 3.86, "static_dielectric_constant": 18.2, "mean_born_charges_e": {"Ba": 2.78, "Hf": 4.71, "O": -2.41, "Ti": 4.1}}, "run_times": ["r²SCAN+rVV10 relaxation, perturbation theory with a field and Allen–Feldman sums in our DFT code (99 atoms): 872 s on 16 vCPUs (AMD EPYC)."]}